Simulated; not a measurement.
{"formula": "SrRhInSn", "space_group": "R3m", "property": "optical response and colour of a metal", "method": {"name": "r²SCAN", "program": "dft", "known_error": "In our tests on 21 metals, its reflectance near 633 nm missed the measured one by 4 percentage points in the median, but by 19 to 28 in copper, TiN and AuAl₂, and in an earlier test by 38 in VN."}, "notes": ["The spectrum is that of independent particles, without local fields or spin–orbit coupling. The free electrons' damping isn't calculated, but taken as 0.1 eV. The transitions between bands are smeared by 0.1 eV, and their lifetimes, which would smooth peaks and dips, are left out.", "A reflectance is a flat surface's at normal incidence, and the colour is that of its mirror reflection in daylight. They and ε are means over polarisations. The film is free-standing and has that mean ε, and the sunlight is AM1.5G. The sphere is far smaller than the wavelength, and a value for a range is a mean over photon energy. The dip is the lowest clear local minimum from 390 to 750 nm, and its place is only rough.", "The lowest plasmon is taken as the first energy at which ε₁ rises through zero with an ε₂ under 2, or under 5 if that zero is sharp. The strongest peak of energy loss can lie far higher. Over 8 eV ε₁ often grazes zero, so the plasmon can be many eV wide, and another zero could have counted. Its energy hasn't been tested against measurement."], "structure": {"cell": {"a": 4.595, "c": 17.294}, "sites": [["Sr", "3a", 0, 0, 0], ["Rh", "3a", 0, 0, 0.1783], ["In", "3a", 0, 0, 0.5464], ["Sn", "3a", 0, 0, 0.7946]], "relaxed_in": "r²SCAN", "starting_structure": "a calculated one from the Alexandria database"}, "values": {"unscreened_plasma_energy_of_free_electrons_eV": 4.65, "least_unscreened_plasma_energy_over_polarisations_eV": 3.93, "polarisation_of_plasmon_and_onset": "across c", "lowest_plasmon_eV": 11.61, "interband_onset_eV": null, "reflectance_percent": {"450 nm": 38, "550 nm": 51, "633 nm": 53, "650 nm": 54}, "permittivity_at_633_nm": {"ε1": -4.1, "ε2": 12}, "dip_in_reflectance": {"wavelength_nm": 580, "reflectance_percent": 47}, "interband_ε2": {"0.5 eV": 17, "0.75 eV": 28, "1 eV": 27, "1.25 eV": 15, "1.5 eV": 13, "2 eV": 11, "3 eV": 6.0, "5 eV": 5.8}, "plasmonic_quality_−ε1/ε2_at_633_nm": 0.33, "colour_CIELAB": {"L*": 76, "a*": -6, "b*": 12, "C*": 13}, "sunlight_absorbed_by_an_opaque_piece_percent": 45, "daylight_through_a_10_nm_film_percent": 38, "width_of_hyperbolic_range_eV": 0.0, "absorption_of_a_small_sphere_in_water_um2_per_um3": {"400 to 700 nm": 28, "700 to 1350 nm": 8.5}, "mean_interband_ε2_from_800_to_2500_nm": 21}, "ground_state": {"method": "r²SCAN", "program": "dft", "energy_above_hull_meV_per_atom": 101, "magnetic_order": "none"}, "notes_on_the_results": {"notes": ["The free electrons' plasma energy is 4.65 eV (5.0 across c and 3.9 along c). The plasmon is given for light polarised across c, where the crystal conducts best. That polarisation's ε₁ first rises through zero at 2.90 eV, but with an ε₂ of 6.0 that is too damped to count as a plasmon. The lowest zero that is sharp, or has little loss, is the plasmon at 11.61 eV.", "Up to 8 eV, the mean ε₂ of the transitions between bands has local peaks of 30 at 0.8 eV, 7.2 at 4.1 eV and 7.3 at 5.6 eV. For light polarised across c, the ε₂ of the transitions between bands is already over 1 at 0.3 eV, the lowest energy that is looked at, so no onset is given. A clear window, in which it stays under 1 just above the plasmon, is looked for only where the plasmon lies under 5 eV.", "At 633 nm, by axis, ε is −5.3 + 14i across c and −1.7 + 10i along c. Depending on the polarisation, it reflects 57% across c and 46% along c, a contrast of 11 points.", "Between 0.5 and 5 eV, a small sphere of it in water absorbs with its most prominent peak at 2.68 eV, where its cross-section for each volume is 44 μm² per μm³ and ε is −2.4 + 5.7i for the polarisation that absorbs most. By 5 eV that cross-section has risen further, to 69. The sphere's plasmon needs ε₁ near −3.5 and a small ε₂.", "From 5.54 eV to 6.47 eV, ε₁ is negative for one polarisation and positive for another, and that is the widest of several such stretches. But to count as hyperbolic it has to be larger in size than ε₂ in both, and no such range is 0.05 eV wide. Within that stretch it comes nearest at 5.68 eV, where ε is −1.7 + 7.5i across c and 1.5 + 6.5i along c."]}, "run_times": {"this_property": ["r²SCAN single point with independent-particle optics (4 atoms, 675 k-points, 68 bands, k·p interpolation between the k-points): 43 s on 4 vCPUs (AMD EPYC)."]}}